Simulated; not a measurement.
{"formula": "Y3Ni6Zn5", "space_group": "Immm", "property": "Bader charges", "method": {"name": "r²SCAN, with Bader's analysis of the density", "program": "our DFT code", "known_error": "In our tests on over 100 crystals, our DFT code's and VASP's mean charges of an element differed by 0.01 e in the median, and by about 0.3 e at most, in perchlorates, where our DFT code's match a calculation with all the electrons."}, "notes": ["Sites are numbered by element in the order of the structure's list, and are given only where an element's atoms differ by 0.05 e or more.", "A Bader charge is not an oxidation state: in a salt it's usually smaller, and in an alloy it also counts how the atoms share the space.", "Our own script averages the atoms' charges, and gives any maximum of the density on a bond between two like atoms of a non-metal or metalloid to those atoms.", "Electrons between the atoms, as in an electride, count as an atom's unless the density has a maximum there."], "values": {"mean_charges_e": {"Y": 1.66, "Ni": -0.59, "Zn": -0.28}, "charges_of_unlike_sites_e": {"Ni1": -0.48, "Ni2": -0.65, "Zn1": -0.11, "Zn2": -0.33}, "mean_basin_volumes_Å3": {"Y": 15.1, "Ni": 15.0, "Zn": 16.4}}, "structure": {"cell": {"a": 4.121, "b": 8.745, "c": 12.042}, "sites": [["Y", "2a", 0, 0, 0], ["Y", "4i", 0, 0, 0.3187], ["Ni", "4h", 0, 0.2101, 0.5], ["Ni", "8l", 0, 0.2738, 0.1099], ["Zn", "2d", 0.5, 0, 0.5], ["Zn", "8l", 0, 0.3422, 0.318]], "relaxed_in": "r²SCAN", "starting_structure": "a calculated one from the Alexandria database"}, "ground_state": {"method": "r²SCAN", "program": "our DFT code", "energy_above_hull_meV_per_atom": 29, "magnetic_order": "none"}, "run_times": {"this_property": ["Our DFT code, r²SCAN single point with Bader charges (14 atoms, 384 k-points): 26 s on 16 vCPUs (AMD EPYC)."]}}